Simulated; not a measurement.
{"formula": "AlAsO4", "space_group": "P3_121", "property": "surface energy and band edges", "of": {"face": "(1 0 -1 1)", "terminations": ["half a plane of Al, with AlO at 0.51 Å beneath it as cut", "half a plane of Al, with AlO at 0.51 Å beneath it as cut"]}, "method": {"name": "r²SCAN on a slab, with HSE06 for the band edges that are marked so", "program": "dft", "known_error": "In our tests on ten faces, ionisation energies were on average 0.4 eV off in HSE06 and 0.8 in r²SCAN, and up to 1.1 and 1.7 too low (MgO), and seven faces' affinities 0.3 and 0.4 eV off on average, and up to 0.9 and 1.2; the surface energy is untested."}, "notes": ["The cut parts groups that share a corner in the crystal, and leaves the bridging O on only one of them. Such a face may bond again in a way that wasn't found, and lie much lower.", "The band edges are the crystal's own, and leave out the face's states in the gap, which either side may hold.", "The cut leaves half of one plane on each side, and a face that ends in a whole plane can have very different values.", "The cut breaks 6.6 Al–O (1.75 Å) bonds per nm², for the two new faces together.", "The slab's two sides end in the same planes, but their atoms may lie differently, so its energy and stress are their means, and any pair of numbers has one for each.", "The slab is bare and stoichiometric. A learned potential (PET-OMat) chose its cut and starting positions, from which r²SCAN relaxed it, with its middle held. A reconstruction may have been missed.", "The remaining notes are on the crystal's structure and ground state.", "The gap in r²SCAN is typically 20 to 30% too narrow, by our tests."], "caution": "Some of these results are doubtful; see the notes after them.", "values": {"mean_surface_energy_J_per_m2": 1.08, "ionisation_energy_eV": [9.36, 9.36], "electron_affinity_eV": [4.33, 4.34], "ionisation_energy_hse06_eV": [10.27, 10.27], "electron_affinity_hse06_eV": [3.98, 3.99], "filled_surface_states_above_valence_top_eV": 1.48, "empty_surface_states_below_conduction_bottom_eV": 0.17, "mean_tensile_surface_stress_averaged_over_directions_N_per_m": 0.7, "outer_atoms_move_out_from_slab_middle_A": [{"Al": -1.27}, {"Al": -1.25}]}, "structure": {"cell": {"a": 5.039, "c": 11.272}, "sites": [["Al", "3a", 0.458, 0, "1/3"], ["As", "3b", 0.456, 0, "5/6"], ["O", "6c", 0.1094, 0.7024, 0.2807], ["O", "6c", 0.1185, 0.7143, 0.7864]], "relaxed_in": "r²SCAN", "starting_structure": "a measured one from the Crystallography Open Database", "slab": {"atoms": 180, "thickness_A": 20.3, "surface_cell": {"a": 10.08, "b": 12.35, "gamma": 78.2}}}, "ground_state": {"method": "r²SCAN", "program": "dft", "energy_above_hull_meV_per_atom": 0, "magnetic_order": "none"}, "notes_on_the_results": {"notes": ["Relaxing forms new Al–O bonds of 1.83 Å in place of severed ones.", "It moves Al atoms by up to 1.7 Å, so the values are of a face that has rearranged, and may no longer end as it was cut."]}, "run_times": {"this_property": ["The learned potential PET-OMat, first guess at the structure, which DFT may not use (18 atoms): 8 s on 4 vCPUs (AMD EPYC).", "The learned potential PET-OMat, screening and relaxations of candidate slabs, 4 runs: from 4.5 min (at most 128 atoms, 1 face) to 16 min (at most 128 atoms, 12 faces) on 16 vCPUs (AMD EPYC), summing to 32 min.", "r²SCAN relaxation in a fixed cell, 6 runs (cell with vacuum): from 31 s (54 atoms, 8 k-points, 6 steps) to 3.7 min (180 atoms, 4 k-points, 11 steps) on 16 vCPUs (AMD EPYC), summing to 11 min.", "r²SCAN single point, 14 runs: from 22 s (54 atoms, 8 k-points, cell with vacuum) to 16 min (180 atoms, 30 k-points, cell with vacuum) on 16 vCPUs, summing to 49 min.", "r²SCAN single point, 4 runs: from 20 s (18 atoms, 56 k-points) to 53 s (54 atoms, 3 k-points, cell with vacuum) on 4 vCPUs (AMD EPYC), summing to 2.5 min.", "r²SCAN single point with band energies, 3 runs (cell with vacuum): from 82 s (90 atoms, 8 k-points, bands at 18 k-points) to 4.4 min (180 atoms, 4 k-points, bands at 14 k-points) on 16 vCPUs (AMD EPYC), summing to 9.9 min.", "r²SCAN single point with band energies (18 atoms, 36 k-points, bands at 1 k-point): 8 s on 4 vCPUs (AMD EPYC).", "HSE06 single point with band energies (18 atoms, 36 k-points, bands at 1 k-point): 26 s on 16 vCPUs (AMD EPYC).", "HSE06 single point, 2 runs (cell with vacuum): 6.8 min (54 atoms, 3 k-points) and 33 min (108 atoms, 2 k-points) on 16 vCPUs (AMD EPYC).", "HSE06 single point (108 atoms, 4 k-points, cell with vacuum): 59 min on 32 vCPUs (AMD EPYC).", "Together these used 69 vCPU-hours.", "These runs were for 3 cuts of its faces together."]}}